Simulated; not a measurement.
{"material": "amorphous ZrSiO₄", "defect": "interstitial H", "method": "These results are calculated by density functional theory, in the hybrid HSE06 unless a key names another functional. The film is modelled by 6 periodic cells, with no surface, which were chosen from 8 for a low energy, a wide gap and few dangling bonds. First the learned potential PET-MAD-S 1.6 quenched them from the melt at about 70 K/ps, with springs to keep hot anions from pairing. r²SCAN then aged each by keeping whichever of over 100 local disturbances lowered it, and r²SCAN+rVV10 relaxed it to zero stress. Plain r²SCAN then relaxed its atoms once more. Each site is a random hollow of a cell. The film only relaxes about the defect, and isn't melted or annealed with it, so an impurity that was there during growth may be bonded otherwise. The search can move the defect by a bond or more, and to another place at each charge. Our plane-wave PAW DFT code relaxed each charge at fixed volume and spin, first in r²SCAN (500 eV) from distorted starts and from the neighbouring charges' structures, and then in HSE06 (450 eV) from the best of those, at Γ. Spin–orbit coupling and zero-point motion are left out. Charged cells have Kumagai and Oba's correction, and vertical levels that of Gake et al., both in our own code, with the film's dielectric constants from perturbation theory in r²SCAN, at Γ in one to three of its cells.", "known_error": "In our tests, mostly on vacancies, H and main-group guests in oxides and nitrides, a site's thermodynamic level in HSE06 moved by 0.05 eV in VASP at the same structures (root mean square), by 0.2 in a cell four times as large, and by 0.2 with 60% more starts, which moved a mean of six sites by 0.1. Most hardly moved, and a few by 1 eV or more. Those starts moved HSE06's vertical levels by 0.4 eV, and formation energies in both HSE06 and r²SCAN by 0.2, apart from two sites in Si₃N₄. Where we compared them, HSE06's gaps of such cells lay from about 1.5 eV under measured ones (SiO₂ and AlN) to about 1 over (Nb₂O₅), so whether a level near an edge is in a real film's gap isn't settled.", "check_against_measurements": "In HSE06, eleven vertical levels in amorphous oxides were 0.9 eV from measured absorption, photoemission and detrapping energies (root mean square), which misses our bar of 0.6, though an absorption also has the attraction that these leave out. The error in a change was 1.2 eV, against 2.1 for predicting none. HSE06's thermodynamic levels in two silicate glasses failed against redox potentials in melts: under 80% of pairs were in order, and changes were worse than predicting none. A melt compensates each charge and these cells don't, and the errors follow the defect's charge, by about 1 eV for each unit.", "definitions": "A level is the Fermi level at which two relaxed charges are equal in energy, whatever barrier lies between them. A vertical level keeps the atoms of its first charge, and has no attraction between electron and hole. Each method's edges are its own highest filled and lowest empty levels of the same cell with nothing added. They can be tail states, and they and the film's own traps can lie on the miscoordinated atoms that a fast quench leaves. U is the level at which a charge gains an electron less that at which it loses one. It is given only at sites where every carrier is on or beside the defect, so its mean needn't be the difference of the mean levels. A carrier counts as spread if under about half of it lies in a sphere of 15 atoms' volume. So small a cell can't hold a shallow, hydrogen-like state. A state with no unpaired electron is spin-restricted. Each method has its own state of each charge, which is the lowest that it found, except that one with a spread carrier has to be 0.7 eV lower to count, and one with a carrier trapped elsewhere 0.5 eV. Charges that weren't tried can be lower, as the film itself can trap further carriers. A bond is any contact within 0.45 Å of the covalent radii's sum that no third atom bridges at over 80°. Formation energies have the Fermi level at the method's own valence edge, and exchange atoms with H₂ molecules. They leave out what the glass itself gained, where undoing the defect shows a gain. An atom's spin or share is that in its Voronoi cell.", "charges_tried": ["+1", "0", "−1"], "site": "4 of 6", "place_angstrom": [1.53, 2.55, 1.16], "the_host_cells_atoms_by_number_of_bonds_in_r2scan": {"O": {"2": 33, "3": 35, "4": 4}, "Si": {"4": 17, "5": 1}, "Zr": {"6": 12, "7": 6}}, "structure_before_relaxing_made_from_the_r2scan_host": {"lattice_angstrom": [[10.846, 0.21, 0.172], [0.213, 11.21, -0.001], [0.174, 0.002, 11.579]], "positions_angstrom": {"O1": [8.57, 2.97, 5.72], "O2": [5.64, 5.41, 5.76], "O3": [2.3, 5.78, 4.35], "O4": [2.47, 7.05, 11.01], "O5": [10.62, 5.9, 10.34], "O6": [0.46, 8.0, 5.78], "O7": [3.17, 10.49, 6.96], "O8": [10.67, 8.79, 9.89], "O9": [7.76, 0.84, 7.7], "O10": [6.37, 3.26, 7.26], "O11": [8.54, 9.72, 11.1], "O12": [6.51, 10.5, 3.13], "O13": [4.88, 1.15, 6.89], "O14": [5.99, 8.44, 1.15], "O15": [8.59, 6.03, 6.88], "O16": [7.96, 0.76, 4.34], "O17": [9.35, 3.87, 8.25], "O18": [7.89, 5.31, 4.38], "O19": [8.63, 9.18, 2.43], "O20": [5.11, 4.96, 3.17], "O21": [10.16, 7.31, 1.25], "O22": [7.58, 3.14, 3.2], "O23": [6.12, 10.3, 8.49], "O24": [3.49, 7.21, 6.15], "O25": [8.72, 9.7, 8.37], "O26": [3.63, 1.15, 0.22], "O27": [5.93, 10.76, 11.04], "O28": [5.2, 2.65, 4.39], "O29": [7.35, 4.81, 9.73], "O30": [5.32, 3.8, 11.09], "O31": [1.43, 4.14, 6.66], "O32": [4.11, 11.25, 4.72], "O33": [5.93, 7.72, 7.25], "O34": [2.47, 8.64, 8.59], "O35": [10.5, 1.64, 6.96], "O36": [5.76, 6.27, 11.53], "O37": [3.07, 11.15, 2.49], "O38": [9.95, 3.52, 11.6], "O39": [9.89, 1.64, 9.59], "O40": [2.86, 3.35, 3.25], "O41": [3.73, 10.82, 9.44], "O42": [1.37, 2.34, 8.55], "O43": [0.93, -0.23, 8.57], "O44": [7.2, 9.99, 6.17], "O45": [10.65, 5.83, 5.38], "O46": [9.45, 0.94, 0.59], "O47": [3.59, 8.78, 3.79], "O48": [9.92, 4.56, 2.79], "O49": [2.41, 6.13, 8.23], "O50": [8.32, 7.53, 9.67], "O51": [2.47, 1.77, 6.2], "O52": [6.78, 0.91, 1.2], "O53": [3.73, 3.32, 7.87], "O54": [5.7, 1.97, 9.26], "O55": [10.0, 10.4, 5.1], "O56": [10.48, 0.89, 3.0], "O57": [1.19, 0.58, 0.6], "O58": [5.08, 2.56, 1.94], "O59": [4.05, 6.93, 2.04], "O60": [4.88, 8.51, 9.91], "O61": [4.96, 5.71, 9.15], "O62": [3.18, 9.71, 0.42], "O63": [10.66, 6.79, 7.75], "O64": [10.86, 9.95, 1.33], "O65": [8.8, 7.97, 5.36], "O66": [7.84, 5.43, 1.69], "O67": [6.12, 7.45, 3.95], "O68": [1.23, 4.86, 1.47], "O69": [7.8, 2.2, 10.7], "O70": [1.63, 10.22, 4.55], "O71": [11.0, 8.53, 3.45], "O72": [11.0, 3.1, 4.73], "Si73": [10.66, 0.35, 1.49], "Si74": [2.9, 11.24, 0.87], "Si75": [9.88, 7.08, 6.23], "Si76": [3.12, 10.29, 3.84], "Si77": [0.23, 1.2, 8.3], "Si78": [0.4, 9.18, 4.62], "Si79": [2.58, 10.24, 8.44], "Si80": [9.07, 8.97, 9.78], "Si81": [10.16, 8.69, 2.05], "Si82": [5.18, 10.12, 9.76], "Si83": [7.49, 10.5, 7.68], "Si84": [3.55, 0.56, 6.19], "Si85": [9.39, 2.11, 11.12], "Si86": [8.33, 4.58, 2.99], "Si87": [2.26, 2.92, 7.33], "Si88": [5.08, 2.43, 7.86], "Si89": [4.44, 3.47, 3.1], "Si90": [5.85, 5.13, 10.37], "Zr91": [9.0, 5.82, 9.06], "Zr92": [6.68, 3.81, 5.23], "Zr93": [5.59, 1.87, 11.45], "Zr94": [1.73, 6.25, 6.35], "Zr95": [6.93, 6.95, 5.8], "Zr96": [4.05, 6.89, 4.14], "Zr97": [7.11, 10.05, 0.98], "Zr98": [1.15, 4.36, 3.39], "Zr99": [10.35, 5.33, 0.81], "Zr100": [8.01, 9.9, 4.4], "Zr101": [7.82, 2.53, 8.68], "Zr102": [4.26, 7.27, 8.21], "Zr103": [1.16, 7.15, 9.56], "Zr104": [3.88, 7.88, 0.24], "Zr105": [9.87, 1.35, 4.86], "Zr106": [10.11, 4.05, 6.37], "Zr107": [6.4, 1.32, 3.09], "Zr108": [6.13, 6.57, 1.91], "H109": [1.53, 2.55, 1.16]}}, "gap_in_hse06_ev": 5.34, "gap_in_r2scan_ev": 4.04, "levels": [{"charges": "+1/0", "above_valence_edge_in_hse06_ev": 4.5, "below_conduction_edge_in_hse06_ev": 0.84, "above_valence_edge_in_r2scan_ev": 3.58, "notes_on_hse06": ["Here a carrier lies mainly on the film's atoms beyond the defect's first neighbours at charge 0, in a trap that the film has anyway or that the defect made."]}, {"charges": "0/−1", "above_valence_edge_in_hse06_ev": 3.97, "below_conduction_edge_in_hse06_ev": 1.37, "above_valence_edge_in_r2scan_ev": 3.22, "notes_on_hse06": ["Here a carrier lies mainly on the film's atoms beyond the defect's first neighbours at charge 0, in a trap that the film has anyway or that the defect made."]}, {"charges": "+1/−1", "above_valence_edge_in_hse06_ev": 4.24, "below_conduction_edge_in_hse06_ev": 1.1, "above_valence_edge_in_r2scan_ev": 3.4}], "vertical_levels": [{"from_charge": "−1", "to_charge": "0", "above_valence_edge_in_hse06_ev": 0.1, "below_conduction_edge_in_hse06_ev": 5.24}], "states_in_hse06": [{"charge": "+1", "unpaired_electrons": 0, "carriers": "on or beside the defect", "lowest_of_the_charges_tried_at_fermi_levels": "below 4.24 eV", "formation_energy_in_hse06_ev": -3.61, "formation_energy_in_r2scan_ev": -2.77, "correction_included_in_hse06_ev": 0.19, "bonds_of_the_added_H": "O at 0.97 Å", "unpaired_electrons_tried_in_either_method": [0], "starts": {"HSE06": 1, "r²SCAN": 21}, "largest_force_ev_per_angstrom": 0.019, "relaxed_positions_of_atoms_that_moved_over_0.15_angstrom": {"O40": [2.89, 3.4, 3.11], "O68": [1.17, 4.96, 1.37], "Zr99": [10.09, 5.43, 0.76], "H109": [1.91, 5.41, 0.92]}}, {"charge": "0", "unpaired_electrons": 1, "carriers": "some trapped elsewhere in the film", "formation_energy_in_hse06_ev": 0.89, "formation_energy_in_r2scan_ev": 0.8, "bonds_of_the_added_H": "O at 0.97 Å", "atoms_with_most_spin": [{"atom": "Zr108", "spin": 0.36, "from_the_added_atom_angstrom": 4.5, "bonds": "O at 2.04, O at 2.12, O at 2.12, O at 2.21, O at 2.23, O at 2.25 Å"}, {"atom": "Zr96", "spin": 0.32, "from_the_added_atom_angstrom": 4.1, "bonds": "O at 1.97, O at 2.12, O at 2.15, O at 2.20, O at 2.24, O at 2.40, O at 2.75 Å"}], "other_minima": [{"uncorrected_energy_over_this_in_hse06_ev": 1.77, "unpaired_electrons": 1, "carriers": "on or beside the defect"}], "unpaired_electrons_tried_in_either_method": [1], "starts": {"HSE06": 2, "r²SCAN": 28}, "largest_force_ev_per_angstrom": 0.042, "relaxed_positions_of_atoms_that_moved_over_0.15_angstrom": {"O67": [6.23, 7.54, 4.0], "O68": [1.14, 5.02, 1.43], "Zr99": [10.05, 5.43, 0.79], "H109": [1.87, 5.49, 0.99]}}, {"charge": "−1", "unpaired_electrons": 0, "lowest_of_the_charges_tried_at_fermi_levels": "above 4.24 eV", "formation_energy_in_hse06_ev": 4.86, "formation_energy_in_r2scan_ev": 4.02, "correction_included_in_hse06_ev": 0.11, "bonds_of_the_added_H": "Zr at 1.94, Zr at 1.97 Å", "other_minima": [{"uncorrected_energy_over_this_in_hse06_ev": 0.36, "unpaired_electrons": 0}], "unpaired_electrons_tried_in_either_method": [0], "starts": {"HSE06": 2, "r²SCAN": 18}, "largest_force_ev_per_angstrom": 0.019, "relaxed_positions_of_atoms_that_moved_over_0.15_angstrom": {"O1": [8.64, 3.04, 5.55], "O2": [5.72, 5.43, 5.9], "O3": [2.13, 5.73, 4.29], "O12": [6.62, 10.61, 3.06], "O15": [8.38, 6.5, 7.13], "O16": [7.8, 0.76, 4.64], "O17": [9.23, 4.0, 8.1], "O18": [7.89, 5.51, 4.49], "O22": [7.56, 3.45, 3.21], "O24": [3.34, 7.12, 6.1], "O26": [3.72, 1.13, 0.34], "O28": [5.36, 2.65, 4.35], "O33": [5.66, 7.85, 7.17], "O35": [10.61, 1.83, 7.08], "O38": [9.86, 3.56, 11.74], "O39": [9.99, 1.85, 9.61], "O40": [2.99, 3.29, 3.18], "O42": [1.56, 2.39, 8.62], "O45": [10.47, 5.77, 5.67], "O46": [9.56, 0.91, 0.47], "O48": [9.97, 4.77, 2.86], "O50": [8.32, 7.52, 9.9], "O55": [9.96, 10.46, 4.91], "O56": [10.76, 0.74, 2.8], "O57": [1.29, 0.43, 0.36], "O58": [5.28, 2.65, 1.89], "O63": [10.62, 6.93, 7.84], "O64": [10.86, 9.85, 1.17], "O66": [7.87, 5.67, 1.79], "O67": [5.96, 7.46, 3.96], "O68": [1.25, 4.69, 1.36], "O72": [11.06, 3.0, 4.56], "Si73": [10.78, 0.24, 1.27], "Si75": [9.75, 7.16, 6.33], "Si77": [0.35, 1.32, 8.38], "Si86": [8.38, 4.85, 3.09], "Zr94": [1.58, 6.22, 6.35], "Zr95": [6.81, 7.08, 5.83], "Zr96": [3.9, 6.88, 4.1], "Zr98": [1.25, 4.22, 3.26], "Zr105": [9.74, 1.37, 4.35], "Zr106": [10.26, 3.77, 6.35], "Zr107": [6.74, 1.48, 2.98], "H109": [-2.15, 1.37, 2.56]}}]}